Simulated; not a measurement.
{"formula": "Ba4Ga3Sn", "space_group": "Pmm2", "property": "magnetic ground state among collinear orders", "method": {"name": "r²SCAN", "program": "dft", "known_error": "On metals with no moment on V to Ni or in an f shell in our tests, it told rightly whether a magnet has a net moment or is an antiferromagnet in 4 of 7, gave moments to 7 of 18 that have no magnetic order, and made weak magnets' moments several times too large. Its competing phases and elements may have used any of our builds. Put on one zero, their energies agreed within 0.13 meV per atom in nine of ten, but about one magnetic run in fifty ended in another state."}, "notes": ["The moments are spins alone, and a site's is that within a sphere whose radius is about 0.4 of its atom's shortest bond.", "A label such as Ba1 counts that element's sites, in the structure's order.", "The values with spin–orbit coupling rest on a further run, with no atom moved and the spins started along c. All the others leave it out."], "caution": "Some of these results are doubtful; see the notes after them.", "structure": {"cell": {"a": 4.56, "b": 5.135, "c": 12.57}, "sites": [["Ba", "1a", 0, 0, 0], ["Ba", "1b", 0, 0.5, 0.4945], ["Ba", "1c", 0.5, 0, 0.7144], ["Ba", "1d", 0.5, 0.5, 0.219], ["Ga", "1a", 0, 0, 0.3043], ["Ga", "1b", 0, 0.5, 0.7865], ["Ga", "1c", 0.5, 0, 0.4082], ["Sn", "1d", 0.5, 0.5, 0.9206]], "relaxed_in": "r²SCAN", "starting_structure": "a calculated one from the Alexandria database"}, "values": {"magnetic_order": "ferromagnetic", "kind_of_order_is_decided_in_this_method": false, "net_moment_μB_per_formula_unit": 1.54, "magnetisation_T": 0.061, "site_moments_μB": {"Ba1": 0.05, "Ba2": 0.08, "Ba3": 0.08, "Ba4": 0.08, "Ga1": 0.06, "Ga2": 0.11, "Ga3": 0.07}, "spin_polarisation_at_fermi_level_percent": -7, "with_spin_orbit": {"net_spin_moment_μB_per_formula_unit": 1.41}, "without_it_on_the_same_k_points": {"net_spin_moment_μB_per_formula_unit": 1.42}, "list_of_orders": [{"order": "parallel spins", "energy_meV_per_magnetic_atom": 0}, {"order": "weak moments", "energy_meV_per_magnetic_atom": 1.5}, {"order": "no moments", "energy_meV_per_magnetic_atom": 6.4}]}, "ground_state": {"method": "r²SCAN", "program": "dft", "energy_above_hull_meV_per_atom": 75}, "notes_on_the_results": {"notes": ["By their coarse meshes of k-points, the list's energies can be several meV off.", "The polarisation is averaged over about 0.1 eV, and is negative since it favours the minority spin.", "The magnetic order is undecided, since the lowest states are too close to rank with confidence. One of them has a net moment of 0.4 μB per formula unit, and the values are for another. DFT often gives a metal weak moments that the real one lacks, so this one's may not be real.", "No state is clearly lower than this one, of those found from seven collinear starts. The list's distances and energies, per magnetic atom, are from rougher runs with fewer k-points, on the structure relaxed from parallel spins. With the two compared states relaxed and with the full k-points, the best other state, which has no moments, lies 5.3 meV per magnetic atom higher. One rougher run, whose opposed spins are slight within the atomic spheres, ended 0.5 meV per magnetic atom above parallel spins, and isn't counted among the other states. So parallel spins may lead by less or not at all. The atoms that count as magnetic here are 3/4 of the Ba and all of the Ga."]}}